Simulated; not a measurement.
{"formula": "Ba3CaTiWO9", "space_group": "P6_3mc", "property": "orbital make-up of the electronic states", "method": {"name": "r²SCAN, with Löwdin's projections of the states", "program": "our DFT code", "known_error": "In our tests on 61 crystals, our DFT code and VASP agreed within 0.05 eV on a centre and 1 point on a share nine times in ten, but another choice of orbitals often changes a share by 10 to 60% of itself, and typically moves a centre by 0.1 eV, or by 0.3 for an early metal's d and 0.7 for a metal's p."}, "notes": ["Our DFT code projects the states on free atoms' orbitals, made orthogonal by Löwdin's method, and our own script averages over energy, so counts and shares are approximate.", "A shell's centre is the mean energy of the middle 80% of its filled states, over all its element's atoms, and its marks are the means around their 10% and 90% points. Its count includes its share of the bonds, so a formally empty shell has one too.", "What a shell has below the lowest energy that is counted, as in the 2s bands of N, O and F, is left out, so its count can be short.", "Energies are from the valence-band top, and states are counted down to −12 eV, or −17 for Ba 5p. A shell may have gaps between its marks, so its centre is a mean and needn't be a level. Weight in a distant band can pull a mark far out, and the centre too.", "The shares of the highest filled and the lowest empty state are means over any states that are degenerate with them. Those within 0.3 eV can differ, since a flatter band nearby can outweigh that state.", "The rest of the states lies in shells that aren't named, such as most elements' outer s, or in no orbital, as between the atoms. Most metals' empty p shells aren't projected on, so their neighbours' counts and shares take in part of that weight.", "The empty d shells of Ba and Ca are projected on for the shares, and not for the counts.", "The d shells of Ba and Ca are wide enough to take in part of the neighbours' states, so their weight in the filled states can be too high.", "These states are calculated without spin–orbit coupling, which would split Ba 5p and W 5d.", "The remaining notes are on the crystal's structure and ground state.", "In a wide-gap oxide of Ti, V, Nb, Ta, Mo or W, the gap in r²SCAN is typically 0 to 15% below the measured edge of absorption, by our tests."], "values": {"filled_shells": {"Ba 5p": {"electrons_per_atom": 5.9, "centre_eV": -10.91, "lower_mark_eV": -11.2, "upper_mark_eV": -10.3}, "Ti 3d": {"electrons_per_atom": 2.1, "centre_eV": -2.41, "lower_mark_eV": -3.5, "upper_mark_eV": -1.7}, "W 5d": {"electrons_per_atom": 3.1, "centre_eV": -4.26, "lower_mark_eV": -4.5, "upper_mark_eV": -3.7}, "O 2p": {"electrons_per_atom": 5.1, "centre_eV": -1.9, "lower_mark_eV": -4.2, "upper_mark_eV": -0.5}}, "shares_within_0.3_eV_of_the_valence_band_top_percent": {"O 2p": 96, "Ba 5d": 2, "the rest": 2}, "shares_within_0.3_eV_of_the_conduction_band_bottom_percent": {"W 5d": 54, "O 2p": 23, "Ba 5d": 9, "Ti 3d": 6, "Ca 3d": 4, "the rest": 4}, "shares_of_the_highest_filled_state_percent": {"O 2p": 99, "the rest": 1}, "shares_of_the_lowest_empty_state_percent": {"W 5d": 44, "O 2p": 25, "Ti 3d": 12, "Ba 5d": 7, "Ca 3d": 6, "the rest": 6}}, "structure": {"cell": {"a": 5.927, "c": 14.751}, "sites": [["Ba", "2a", 0, 0, 0], ["Ba", "2b", "1/3", "2/3", 0.1365], ["Ba", "2b", "1/3", "2/3", 0.8444], ["Ca", "2a", 0, 0, 0.2436], ["Ti", "2b", "1/3", "2/3", 0.5977], ["W", "2b", "1/3", "2/3", 0.4038], ["O", "6c", 0.1749, 0.8251, 0.6527], ["O", "6c", 0.1781, 0.8219, 0.3379], ["O", "6c", 0.4817, 0.5183, 0.4902]], "relaxed_in": "r²SCAN", "starting_structure": "a calculated one from the Materials Project"}, "ground_state": {"method": "r²SCAN", "program": "our DFT code", "energy_above_hull_meV_per_atom": 20, "magnetic_order": "none"}, "notes_on_the_results": {"notes": ["The highest energy at which Ba 5p holds most of the states is −10.48 eV, and the next band begins 5.85 eV above that."]}, "run_times": {"this_property": ["Our DFT code, r²SCAN single point with density of states, 2 runs (30 atoms, 75 k-points, 484-point k-mesh for the density of states): 65 to 86 s each on 16 vCPUs (AMD EPYC).", "Of these, the runs added for the analysis of the shells (methods run: r²SCAN) used 23 vCPU-minutes.", "Of these, the runs added for the analysis of the band edges (methods run: r²SCAN) used 17 vCPU-minutes.", "A calculation may also rest on runs that weren't added for it."]}}